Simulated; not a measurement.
{"formula": "In2PaVO8", "space_group": "Cmmm", "property": "spin–orbit splittings at the band edges", "method": {"name": "r²SCAN with spin–orbit coupling", "program": "dft", "known_error": "In our tests on 11 semiconductors with no atom heavier than tellurium, r²SCAN's split-off energies were typically 5% under the measured ones (in Carrier and Wei, arXiv:cond-mat/0403409), while its gaps are usually too narrow, and its spin splittings have had only one test against measurement (Sakano et al., arXiv:1205.3005)."}, "notes": ["The bands, and so the gap, were made self-consistent with spin–orbit coupling, with no atom moved.", "The crystal has an inversion, which with time reversal keeps every level twofold, so no band's spins are split.", "Coordinates of k are in the reciprocal axes of the conventional cell.", "The remaining notes are on the crystal's structure and ground state.", "Few compounds of Pa have been made, so a missing competing phase is likelier than usual.", "Where empty 5f levels set the gap, that in r²SCAN can be far narrower than a hybrid functional's, and we haven't tested it against measurement."], "values": {"r²SCAN_gap_without_the_coupling_eV": 1.75, "r²SCAN_gap_with_the_coupling_eV": 1.68, "valence_top_at": "near k = (0, 0.11, 0)", "conduction_bottom_at": "Γ", "valence_spin_splitting_meV": 0, "valence_spin_splitting_coefficient_α_eV_Å": 0, "conduction_spin_splitting_meV": 0, "conduction_spin_splitting_coefficient_α_eV_Å": 0}, "structure": {"cell": {"a": 6.772, "b": 6.866, "c": 6.498}, "sites": [["In", "4k", 0, 0, 0.2652], ["Pa", "2b", 0.5, 0, 0], ["V", "2c", 0.5, 0, 0.5], ["O", "4g", 0.1918, 0, 0], ["O", "4h", 0.2235, 0, 0.5], ["O", "8n", 0, 0.3173, 0.2805]], "relaxed_in": "r²SCAN", "starting_structure": "a calculated one from the Alexandria database"}, "ground_state": {"method": "r²SCAN", "program": "dft", "energy_above_hull_meV_per_atom": 97, "magnetic_order": "none"}, "notes_on_the_results": {"notes": ["Without the coupling, neither edge is a threefold level that lies clear of the other bands, so no split-off energy is given."]}, "run_times": {"this_property": ["r²SCAN+SOC single point with band energies (12 atoms, 72 k-points, with a search for the band edges over many further k-points): 12 s on 16 vCPUs (Intel Xeon)."]}}